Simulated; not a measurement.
{"formula": "CoRuIr3", "space_group": "C2/m", "property": "relaxed structure and formation energy", "method": {"name": "r²SCAN", "program": "dft", "known_error": "On magnetic metals in our tests, it missed measured formation enthalpies by 0.08 eV per atom and volumes by 2% on average. Its competing phases and elements may have used any of our builds. Put on one zero, their energies agreed within 0.13 meV per atom in nine of ten, but about one magnetic run in fifty ended in another state."}, "notes": ["A learned potential took the relaxation's first steps, and DFT finished it. No distortion of lower symmetry was looked for, except any that an order of spins or orbitals brings, so the crystal may be unstable against one.", "The values with spin–orbit coupling rest on a further run, with no atom moved and the spins started along c. All the others leave it out.", "The hull is built from a list of measured and predicted phases of these elements, in the same method. Most of those were relaxed by a learned potential and then loosely by DFT, which in a few left the potential's cell as it was.", "In our tests the cohesive energies of 22 transition metals missed by 0.4 eV per atom on average, and a compound carries its elements' errors in proportion.", "The states at the Fermi level are averaged over about 0.1 eV.", "A label such as Ir1 counts that element's sites, in the structure's order.", "The formation energy is relative to ferromagnetic fcc Co (lower in r²SCAN than its usual form), hcp Ru and fcc Ir.", "Our list of phases has no other structure of this formula, so none was compared.", "r²SCAN puts the magnetic metals Cr, Fe and Co too low in energy beside many of their compounds, so one that has been made can seem unstable, most of all where that element is among its competing phases. In our tests, the formation energies of CoSb, Co₂P, Zr₂Co, HfCo₂, FeGe, FeSi and Cr₃Si lay about 0.1 to 0.2 eV per atom above measured ones, but those of Pt's alloys with Cr or Fe (CrPt₃, FePt, FePt₃ and Fe₃Pt) lay about as far below.", "r²SCAN can give a metal moments that are too large, or that the real one lacks, and can choose the wrong order."], "values": {"formation_energy_eV_per_atom": 0.002, "energy_above_hull_meV_per_atom": 36, "cohesive_energy_eV_per_atom": 6.48, "band_gap_eV": 0.0, "states_at_fermi_level_per_eV_per_atom": 0.87, "unenhanced_sommerfeld_coefficient_mJ_per_K2_per_mol_of_atoms": 2.06, "density_g_per_cm3": 18.12, "volume_Å3_per_atom": 13.5, "magnetic_order": "ferromagnetic", "kind_of_order_is_decided_in_this_method": true, "net_moment_μB_per_formula_unit": 2.39, "formation_energy_with_spin_orbit_eV_per_atom": -0.002, "band_gap_with_spin_orbit_eV": 0.0, "states_at_fermi_level_with_spin_orbit_per_eV_per_atom": 0.9, "dimensions_of_bonding": 3, "is_polar": false, "nearest_neighbours_Å": {"Co–Ir": 2.56, "Ru–Ir": 2.64}, "neighbours": {"Co": "7 Ir at 2.56 to 2.65 Å and 5 Co (2 at 2.61, 1 at 2.70 and 2 at 2.71 Å) [anticuboctahedron]", "Ru": "8 Ir at 2.64 to 2.74 Å and 4 Ru (2 at 2.65 and 2 at 2.71 Å) [anticuboctahedron]", "Ir1": "5 Ru (1 at 2.64, 2 at 2.67 and 2 at 2.69 Å) and 7 Ir at 2.68 to 2.75 Å [anticuboctahedron]", "Ir2": "3 Co (1 at 2.56 and 2 at 2.65 Å), 7 Ir (3 at 2.66, 2 at 2.69 and 2 at 2.71 Å) and 2 Ru at 2.72 Å [anticuboctahedron]", "Ir3": "4 Co (2 at 2.61 and 2 at 2.62 Å), 7 Ir (3 at 2.66, 2 at 2.71 and 2 at 2.75 Å) and 1 Ru at 2.74 Å [anticuboctahedron]"}, "lowest_mixture_of_other_formulas": [{"formula": "RuIr5", "space_group": "Cmmm", "share_of_atoms": 0.6, "formation_energy_eV_per_atom": -0.038, "structure_is_from": "Alexandria"}, {"formula": "RuIr", "space_group": "Pmma", "share_of_atoms": 0.2, "formation_energy_eV_per_atom": -0.052, "structure_is_from": "our own calculations"}, {"formula": "Co", "share_of_atoms": 0.2}], "energy_above_that_mixture_meV_per_atom": 36}, "structure": {"cell": {"a": 9.774, "b": 2.705, "c": 10.23, "beta": 93.45}, "sites": [["Co", "4i", 0.1361, 0, 0.4853], ["Ru", "4i", 0.3329, 0, 0.0836], ["Ir", "4i", 0.0676, 0, 0.1177], ["Ir", "4i", 0.2649, 0, 0.7106], ["Ir", "4i", 0.4681, 0, 0.3261]], "relaxed_in": "r²SCAN", "before_relaxation": {"source": "a calculated one from the Alexandria database", "space_group": "C2/m", "cell": {"a": 9.844, "b": 2.73, "c": 10.28, "beta": 93.47}, "sites": [["Co", "4i", 0.135, 0, 0.4848], ["Ru", "4i", 0.333, 0, 0.0844], ["Ir", "4i", 0.0675, 0, 0.1183], ["Ir", "4i", 0.2653, 0, 0.7092], ["Ir", "4i", 0.4674, 0, 0.3268]]}}, "run_times": {"relaxation_and_ground_state": ["The learned potential PET-OMat, first guess at the structure, which DFT may not use (10 atoms): 6 s on 4 vCPUs (AMD EPYC).", "r²SCAN single point, 2 runs (10 atoms): 20 s (80 k-points, spin-polarised) and 21 s (324 k-points, light settings) on 4 vCPUs (AMD EPYC).", "r²SCAN single point, 20 runs (spin-polarised): from 12 s (10 atoms, 324 k-points, light settings) to 2.4 min (40 atoms, 147 k-points, light settings) on 16 vCPUs (AMD EPYC), summing to 16 min.", "r²SCAN relaxation, 7 runs (spin-polarised): from 27 s (10 atoms, 300 k-points, 6 steps) to 2.2 min (40 atoms, 192 k-points, 4 steps) on 16 vCPUs (AMD EPYC), summing to 7.9 min.", "r²SCAN single point with band energies (10 atoms, 720 k-points, bands at 501 k-points, spin-polarised): 51 s on 16 vCPUs (AMD EPYC).", "r²SCAN single point with density of states (10 atoms, 150 k-points, 1,200-point k-mesh for the density of states, spin-polarised): 24 s on 16 vCPUs (AMD EPYC).", "r²SCAN+SOC single point with density of states (10 atoms, 150 k-points, 1,200-point k-mesh for the density of states): 98 s on 16 vCPUs (AMD EPYC).", "Together these used 7.1 vCPU-hours."]}}